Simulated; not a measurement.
{"formula": "HfGeO4", "space_group": "I4_1/a", "property": "relaxed structure and ground state", "method": {"name": "LDA", "program": "dft", "in_general": "The crystal is relaxed with density functional theory in a plane-wave PAW code, using LDA, the local density approximation, with spin. DFT starts from a learned potential's guess (PET-MAD or PET-OMat) where that lies near the starting structure, and from the starting structure too where the guess goes far. A few collinear magnetic orders are tried wherever a moment survives, and the relaxation keeps the starting symmetry unless such an order lowers it. All this is at 0 K, for perfectly ordered crystals, without zero-point energy, spin–orbit coupling, a Hubbard U or long-range dispersion forces.", "caveats": ["Its PAW files were made for PBE, and in tests two programs' LDA formation energies typically differed by 0.01 eV per atom, and by 0.02 in oxides."]}, "structure": {"origin_choice": 2, "cell": {"a": 4.813, "c": 10.368}, "sites": [["Hf", "4a", 0, 0.25, 0.125], ["Ge", "4b", 0, 0.25, 0.625], ["O", "16f", 0.1741, 0.0184, 0.2917]], "relaxed_in": "LDA", "starting_structure": "a measured one from the Crystallography Open Database", "before_relaxation": {"space_group": "I4_1/a", "origin_choice": 2, "cell": {"a": 4.862, "c": 10.497}, "sites": [["Hf", "4a", 0, 0.25, 0.125], ["Ge", "4b", 0, 0.25, 0.625], ["O", "16f", 0.1739, 0.0178, 0.2919]]}}, "values": {"volume_Å3_per_atom": 10.01, "density_g_per_cm3": 8.71, "formation_energy_eV_per_atom": -2.96, "band_gap_eV": 4.32, "least_direct_gap_eV": 4.44, "magnetic_order": "none"}, "measured": ["Measured at an unlisted temperature: a = 4.862 Å and c = 10.497 Å (Ennaciri et al., Journal of the Less Common Metals, 1986; COD 1001684). The relaxed volume is 3.2% smaller. In the measured cell, the relaxed fractional coordinates put every atom within 0.01 Å of its measured place."], "notes_on_the_results": {"notes": ["Relaxed HfGeO₄: space group I4_1/a, 12 atoms in the primitive cell, 10.01 Å³ per atom, 8.71 g/cm³", "Neighbours: Hf has 8 O (4 at 2.11 and 4 at 2.22 Å) [HfO₈ triangular dodecahedron]. Ge has 4 O at 1.77 Å [GeO₄ tetrahedron, angles 104 to 121°]. O has 1 Ge at 1.77 Å and 2 Hf at 2.11 and 2.22 Å. The shortest Hf–Ge distance is 3.40 Å, Hf–Hf 3.54 Å and Ge–Ge 3.54 Å.", "Formation energy: −2.960 eV per atom, from hcp Hf (space group P6_3/mmc), Ge (space group Fd-3m) and O₂ molecules.", "Magnetism: no moments survive from a start with parallel spins.", "Band gap (LDA): 4.32 eV, indirect, from Γ to a point near k = (0.58, 0.14, 0.01). The least direct gap is 4.44 eV, at a point near k = (0.6, 0.13, 0.03). Here k is in the reciprocal axes of the conventional cell."]}, "run_times": {"this_calculation": ["LDA single point, 2 runs (12 atoms): 6 s (75 k-points, spin-polarised) and 9 s (432 k-points) on 4 vCPUs (AMD EPYC).", "LDA relaxation (12 atoms, 75 k-points, 6 steps): 7 s on 4 vCPUs (AMD EPYC).", "LDA single point with band energies, 3 runs (12 atoms, 75 k-points): from 5 s (bands at 19 k-points) to 8 s (bands at 81 k-points) on 4 vCPUs (AMD EPYC), summing to 20 s.", "Together these used 2.8 vCPU-minutes."]}}